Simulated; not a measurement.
{"formula": "TaVO4", "space_group": "P2/c", "property": "relaxed structure and formation energy", "method": {"name": "r²SCAN+U (U = 1 eV on V)", "program": "dft", "known_error": "On oxides and halides with a U in our tests, it missed measured formation enthalpies by 0.03 eV per atom and volumes by 1% on average. Its competing phases and elements may have used one too. Put on one zero, their energies agreed within 0.13 meV per atom in nine of ten, but about one magnetic run in fifty ended in another state."}, "notes": ["A learned potential took the relaxation's first steps, and DFT finished it. No distortion of lower symmetry was looked for, except any that an order of spins or orbitals brings, so the crystal may be unstable against one.", "The values with spin–orbit coupling rest on a further run, with no atom moved and the spins started along c. All the others leave it out.", "The hull is built from a list of measured and predicted phases of these elements, in the same method. Most of those were relaxed by a learned potential and then loosely by DFT, which in a few left the potential's cell as it was.", "The energies of the metals with a U, and of O₂, F₂ and Cl₂, each have a shift that is fitted to measured formation enthalpies.", "A label such as O1 counts that element's sites, in the structure's order.", "The formation energy is relative to bcc Ta, V's fitted energy and O₂'s fitted energy.", "Its gap is called direct or indirect in the zone of the magnetic cell, which is twice as large as the crystal's primitive cell and folds its bands.", "In our tests on oxides, the gap in r²SCAN with a U missed measured ones by 0.5 eV on average, and was about as often too wide as too narrow.", "r²SCAN+U can choose the wrong magnetic order, or give one to a crystal that really has none."], "caution": "Some of these results are doubtful; see the notes after them.", "structure": {"cell": {"a": 4.642, "b": 5.591, "c": 5.062, "beta": 91.29}, "sites": [["Ta", "2e", 0, 0.1758, 0.25], ["V", "2f", 0.5, 0.6532, 0.25], ["O", "4g", 0.224, 0.1158, 0.5813], ["O", "4g", 0.2688, 0.3832, 0.091]], "relaxed_in": "r²SCAN+U (U = 1 eV on V)", "before_relaxation": {"source": "a calculated one from the Alexandria database", "space_group": "P2/c", "cell": {"a": 4.703, "b": 5.677, "c": 5.114, "beta": 90.71}, "sites": [["Ta", "2e", 0, 0.1741, 0.25], ["V", "2f", 0.5, 0.6548, 0.25], ["O", "4g", 0.2217, 0.1146, 0.5796], ["O", "4g", 0.2684, 0.3823, 0.0902]]}}, "values": {"formation_energy_eV_per_atom": -2.956, "energy_above_hull_meV_per_atom": 0, "band_gap_eV": 1.52, "gap_is_direct": false, "least_direct_gap_eV": 1.57, "density_g_per_cm3": 7.48, "volume_Å3_per_atom": 10.95, "magnetic_order": "antiferromagnetic", "kind_of_order_is_decided_in_this_method": true, "net_moment_μB_per_formula_unit": 0.0, "formation_energy_with_spin_orbit_eV_per_atom": -2.954, "band_gap_with_spin_orbit_eV": 1.52, "dimensions_of_bonding": 3, "is_polar": false, "nearest_neighbours_Å": {"Ta–O": 1.9, "V–O": 2.0}, "neighbours": {"Ta": "6 O (2 at 1.90, 2 at 1.98 and 2 at 2.12 Å) [TaO₆ octahedron, uneven bonds, angles 77 to 105°]", "V": "6 O (2 at 2.00, 2 at 2.01 and 2 at 2.06 Å) [VO₆ octahedron, angles 83 to 99°]", "O1": "2 Ta at 1.98 and 2.12 Å and 1 V at 2.00 Å", "O2": "1 Ta at 1.90 Å and 2 V at 2.01 and 2.06 Å"}, "shortest_distances_of_other_pairs_Å": {"V–V": 3.06, "Ta–Ta": 3.2, "Ta–V": 3.53}, "lowest_mixture_of_other_formulas": [{"formula": "Ta2O5", "space_group": "C2/c", "share_of_atoms": 0.583, "formation_energy_eV_per_atom": -3.196, "structure_is_by_analogy": true}, {"formula": "V2O3", "space_group": "C2/c", "share_of_atoms": 0.417, "formation_energy_eV_per_atom": -2.517, "structure_is_from": "the Materials Project"}], "energy_above_that_mixture_meV_per_atom": -43}, "notes_on_the_results": {"notes": ["Through its 6 O, Ta shares edges with 2 Ta, and corners with 8 V. Through its 6 O, V shares edges with 2 V, and corners with 8 Ta.", "Another structure of this formula, one from the Materials Project in space group I4_1md, lies 3 meV per atom below the crystal, which counts as a tie, and has nearly the same volume.", "Occupations of the d shells' natural orbitals, out of 1 for each spin, with U = 1 eV on V: V, majority 0.98 × 2, 0.26, 0.21, 0.14 and minority 0.22, 0.19, 0.10, 0.07, 0.06.", "The electrons with a U may settle in several states, and this is the lowest that a search found in this cell."]}, "run_times": {"relaxation_and_ground_state": ["The learned potential PET-OMat, first guess at the structure, which DFT may not use (12 atoms): 9 s on 4 vCPUs (Intel Xeon).", "r²SCAN+U single point, 15 runs: from 4 s (12 atoms, 72 k-points, light settings) to 28 s (24 atoms, 36 k-points, spin-polarised, light settings) on 4 vCPUs (AMD EPYC), summing to 4.0 min.", "r²SCAN+U single point, 9 runs (spin-polarised): from 7 s (24 atoms, 45 k-points, light settings) to 18 s (24 atoms, 150 k-points) on 16 vCPUs (AMD EPYC), summing to 91 s.", "r²SCAN+U search for the lowest filling of the orbitals, 2 runs (spin-polarised, light settings): 16 s (24 atoms, 12 k-points) and 76 s (12 atoms, 24 k-points) on 4 vCPUs (AMD EPYC).", "r²SCAN+U relaxation, 2 runs (spin-polarised): 11 s (12 atoms, 72 k-points, 7 steps) and 13 s (24 atoms, 36 k-points, 6 steps) on 16 vCPUs (AMD EPYC).", "r²SCAN+U single point with band energies, 3 runs (24 atoms, spin-polarised): from 12 s (24 k-points, bands at 14 k-points) to 23 s (150 k-points, bands at 90 k-points) on 16 vCPUs (AMD EPYC), summing to 57 s.", "r²SCAN+U+SOC single point with band energies (24 atoms, 24 k-points, bands at 14 k-points): 86 s on 16 vCPUs (AMD EPYC).", "Together these used 92 vCPU-minutes."]}}